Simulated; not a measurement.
{"material": "amorphous As₄₂Ge₂₃Te₃₅", "family": "selector and phase-change alloys", "design": {"base": "As", "second": "Ge", "second_percent": 23, "third": "Te", "third_percent": 35, "fourth": null, "fourth_percent": 0}, "nominal_atomic_percent": {"As": 42.0, "Ge": 23.0, "Te": 35.0}, "method": "One cell of this glass, which learned potentials quenched from the melt and DFT then relaxed. One cell's values scatter about the glass's. The melts were cooled under a load, which was chosen to bring six trial glasses near their measured densities. So fast a quench leaves more disorder than a real glass has, and the composition may really crystallise or unmix. VASP then calculated the cells in r²SCAN+rVV10 at one k-point, without spin. A cell counts as relaxed if no force is over 0.15 eV/Å. A learned potential proposes how the ions follow a strain or a field, and directions in which it slides are pinned. That can leave one cell's modulus a fifth too high. The moduli are Voigt's averages, an upper bound. Neighbours are counted within 0.4 Å of the sum of their covalent radii but not across four-membered rings, and their means are over the atoms. The mean bond length averages each kind of bond's median. The formation energy is from the elements' crystals and molecules, whose runs had their own cutoff and k-meshes, with no correction. The electrons' responses are plain r²SCAN's. The spectrum is of independent electrons on a finer mesh, with the empty bands raised by HSE06's shift. Tauc's line is fitted where α is 100,000 to 400,000 per cm. The index is at 1550 nm, from that spectrum alone. The index leaves out the defects' absorption, below the Tauc gap or under 0.25 eV in r²SCAN. A nearly gapless cell's index can be a fifth from the others'.", "check_against_measurements": {"summary": "Against measurements on chalcogenide films and glasses, this method's mean error, and its root-mean-square error in a change, were: density 3% low and 4% (32 cases, and 1 with no value); Young's modulus 14% low and 20% (32 cases); index 7% high and 11% (18 cases); dielectric constant κ 4% high and 24% (8 cases, and 2 with no value); Tauc gap 22% low and 29% (27 cases). Over amorphous materials of all sorts, they were 1% high and 2% for 50 bond lengths, and 1% high and 13% for 53 coordination numbers. Between like materials the Tauc gap did no better than predicting no change. There were too few cases to judge dielectric constant κ. No formation energy or thermal conductivity was compared.", "properties": {"density": {"bar": "met", "least_change_taken_as_resolved": "10%"}, "Young's modulus": {"bar": "missed, with an error in a change of 20%, against a bar of 13% and 44% for predicting no change", "least_change_taken_as_resolved": "22%"}, "refractive index": {"bar": "missed, with an error in a change of 11%, against a bar of 3.5% and 22% for predicting no change", "least_change_taken_as_resolved": "13%"}, "mean bond length": {"bar": "missed, with an error in a change of 2.7% among films, against a bar of 2% and 22% for predicting no change", "least_change_taken_as_resolved": "4%"}, "mean coordination number": {"bar": "missed, with an error in a change of 13% (15% among films), against a bar of 10% and 69% for predicting no change", "least_change_taken_as_resolved": "17%"}}, "failed": {"Tauc gap, between like materials": "an error in a change of 29%, against a bar of 9% and 24% for predicting no change"}}, "atoms_in_the_cell": {"As": 42, "Ge": 23, "Te": 35}, "density_g_per_cm3": 5.174, "youngs_modulus_gpa": 24.258, "mean_coordination": 2.92, "mean_bond_length_angstrom": 2.576, "formation_energy_ev_per_atom": 0.099, "bulk_modulus_gpa": 18.318, "shear_modulus_gpa": 9.481, "failures": [], "structure_from_the_learned_potential": {"cubic_cell_side_angstrom": 14.289, "positions_angstrom": {"As": [[3.726, 3.265, 7.544], [12.329, 13.514, 7.466], [1.63, 3.43, 0.833], [10.109, 0.054, 4.817], [12.72, 11.344, 12.579], [12.886, 5.195, 2.073], [12.297, 13.258, 5.011], [11.268, 5.311, 11.666], [0.723, 1.389, 12.035], [0.207, 12.322, 7.731], [4.367, 7.355, 7.502], [8.243, 6.15, 9.449], [1.525, 2.294, 6.699], [9.625, 3.762, 1.119], [5.137, 2.189, 13.961], [4.862, 6.734, 2.915], [11.04, 5.8, 0.546], [13.927, 10.681, 5.919], [10.58, 7.85, 1.868], [1.717, 3.465, 3.36], [9.911, 11.742, 9.832], [7.111, 4.526, 8.001], [0.971, 1.157, 0.222], [10.313, 6.83, 7.671], [7.237, 9.485, 11.379], [1.644, 4.428, 9.517], [0.597, 8.138, 11.008], [5.45, 5.209, 4.749], [11.693, 13.386, 1.332], [9.307, 10.596, 14.178], [8.553, 12.685, 13.051], [10.824, 11.518, 7.536], [0.022, 5.673, 10.919], [0.266, 2.45, 8.824], [8.098, 10.182, 9.16], [8.191, 11.253, 2.033], [3.442, 5.38, 6.214], [12.346, 5.782, 9.44], [11.637, 11.047, 0.507], [6.885, 12.863, 0.62], [13.264, 4.541, 5.621], [0.067, 5.17, 0.082]], "Ge": [[11.384, 10.11, 10.9], [3.945, 2.277, 3.556], [9.33, 4.577, 7.0], [9.71, 6.87, 4.048], [3.349, 0.442, 0.354], [1.706, 6.803, 0.976], [10.383, 14.169, 13.725], [3.42, 3.862, 13.451], [6.576, 7.168, 10.897], [4.88, 10.389, 11.214], [0.534, 9.011, 0.757], [12.771, 3.862, 7.954], [3.544, 13.62, 9.468], [6.441, 6.4, 6.601], [10.0, 2.291, 13.392], [6.645, 12.142, 8.893], [9.628, 13.281, 2.688], [2.654, 12.494, 13.648], [11.575, 2.72, 4.84], [6.472, 9.363, 1.541], [8.986, 12.826, 6.395], [2.486, 2.99, 11.341], [8.874, 4.721, 11.308]], "Te": [[13.138, 8.31, 2.69], [9.11, 4.289, 4.414], [13.283, 9.332, 9.256], [4.819, 9.29, 3.646], [12.224, 2.909, 12.17], [7.112, 11.518, 5.213], [1.463, 8.902, 6.445], [2.929, 10.504, 9.461], [10.554, 2.482, 7.946], [8.439, 8.148, 6.136], [12.143, 6.912, 5.681], [3.564, 14.099, 2.852], [11.998, 13.777, 11.725], [0.792, 11.745, 1.074], [9.942, 8.152, 11.731], [3.93, 10.202, 13.638], [13.814, 0.982, 4.414], [13.257, 8.222, 13.112], [2.125, 13.98, 6.74], [4.196, 6.573, 10.027], [7.802, 0.681, 1.908], [5.692, 12.898, 11.211], [7.536, 6.959, 2.158], [7.232, 5.825, 13.041], [1.996, 6.126, 3.537], [7.799, 0.039, 8.162], [5.144, 1.811, 5.852], [5.613, 3.483, 1.956], [11.868, 2.592, 2.026], [3.765, 6.45, 13.681], [4.865, 11.169, 7.249], [8.268, 2.217, 11.466], [4.519, 1.855, 10.327], [1.515, 13.216, 11.275], [1.61, 10.592, 4.196]]}}, "structure_relaxed_by_dft": {"cubic_cell_side_angstrom": 14.39, "positions_angstrom": {"As": [[3.723, 3.22, 7.618], [12.336, 13.637, 7.587], [1.501, 3.447, 0.872], [10.081, 0.009, 4.905], [12.831, 11.373, 12.684], [13.077, 5.537, 2.04], [12.277, 13.323, 5.124], [11.414, 5.354, 11.682], [0.713, 1.219, 12.179], [0.108, 12.402, 7.864], [4.374, 7.377, 7.663], [8.347, 6.045, 9.522], [1.496, 2.219, 6.798], [9.878, 3.833, 1.165], [5.169, 2.192, 14.046], [4.811, 6.916, 2.968], [11.128, 5.949, 0.572], [13.88, 10.788, 6.026], [10.462, 7.869, 1.993], [1.756, 3.544, 3.317], [9.891, 11.796, 9.936], [7.141, 4.511, 8.055], [1.04, 0.912, 0.267], [10.373, 6.747, 7.723], [7.48, 9.425, 11.504], [1.679, 4.293, 9.67], [0.654, 8.202, 10.827], [5.356, 5.348, 4.857], [11.814, 13.321, 1.401], [9.167, 10.99, 14.105], [8.592, 13.196, 13.15], [10.883, 11.595, 7.672], [0.049, 5.706, 10.954], [0.272, 2.369, 8.971], [8.228, 10.07, 9.225], [8.134, 11.546, 1.924], [3.381, 5.404, 6.39], [12.473, 5.754, 9.463], [11.53, 11.073, 0.416], [6.921, 13.361, 0.634], [13.504, 4.429, 5.745], [0.136, 5.32, 0.056]], "Ge": [[11.41, 10.166, 11.022], [4.038, 2.403, 3.507], [9.362, 4.518, 7.01], [10.065, 6.762, 4.234], [3.465, 0.402, 0.342], [1.735, 6.984, 0.981], [10.614, 14.337, 13.907], [3.388, 3.889, 13.721], [6.741, 7.104, 11.028], [4.664, 9.943, 10.999], [1.205, 9.442, 0.419], [12.859, 3.758, 8.049], [3.871, 13.879, 9.631], [6.451, 6.433, 6.715], [10.299, 2.361, 13.56], [6.638, 11.948, 8.994], [9.684, 13.419, 2.7], [2.87, 12.55, 13.593], [11.784, 2.63, 4.822], [6.25, 9.731, 1.436], [9.0, 12.804, 6.469], [2.47, 2.944, 11.615], [9.027, 4.634, 11.404]], "Te": [[13.01, 8.358, 2.401], [9.092, 4.336, 4.398], [13.164, 9.273, 9.261], [4.414, 9.538, 3.402], [12.471, 3.037, 12.257], [7.199, 11.414, 5.269], [1.61, 9.227, 6.062], [2.757, 10.627, 9.308], [10.571, 2.481, 8.093], [8.6, 8.094, 6.117], [12.339, 6.807, 5.729], [3.705, 14.281, 2.88], [12.109, 13.808, 11.824], [0.744, 12.525, 0.712], [9.923, 8.24, 11.996], [3.686, 9.85, 13.591], [13.898, 0.873, 4.464], [13.761, 8.351, 13.125], [2.096, 14.009, 6.964], [4.278, 6.685, 10.241], [8.014, 0.912, 2.026], [5.675, 12.534, 11.364], [7.335, 7.451, 2.281], [7.409, 5.75, 13.176], [1.795, 6.194, 3.559], [7.735, 14.217, 8.282], [5.126, 1.851, 5.855], [5.729, 3.591, 1.929], [12.067, 2.64, 2.096], [3.832, 6.515, 13.856], [4.882, 11.045, 7.27], [8.491, 2.12, 11.674], [4.705, 1.846, 10.872], [1.708, 13.326, 11.249], [1.142, 11.036, 3.994]]}}, "run_times": ["melt and quench on a learned NEP in LAMMPS, and an anneal on PET-MAD-S 1.6, 6 runs (100 atoms): 1,188 to 1,292 s each on 4 vCPUs (AMD EPYC).", "r²SCAN+rVV10 relaxation in VASP, 6 runs (100 atoms): 421 to 1,160 s each on 16 vCPUs (AMD EPYC, Intel Xeon).", "r²SCAN response to a field in VASP, 3 runs (100 atoms): 1,868 to 2,933 s each on 16 vCPUs (AMD EPYC).", "r²SCAN+rVV10 force constants in VASP, 3 runs (100 atoms): 409 to 647 s each on 16 vCPUs (AMD EPYC).", "r²SCAN+rVV10 elastic constants in VASP, 6 runs (100 atoms): 567 to 1,071 s each on 16 vCPUs (AMD EPYC, Intel Xeon).", "HSE06 levels in VASP, 4 runs (100 atoms): 185 to 255 s each on 16 vCPUs (AMD EPYC).", "r²SCAN optical spectrum in VASP, 4 runs (100 atoms): 339 to 591 s each on 16 vCPUs (AMD EPYC, Intel Xeon).", "r²SCAN response to a field in VASP, with no result: 65 s on 16 vCPUs (Intel Xeon)."]}